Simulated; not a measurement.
{"formula": "CaPtO3", "space_group": "Cmcm", "property": "Seebeck coefficient against doping and temperature", "of": {"carriers": "holes"}, "method": {"name": "Boltzmann equation at a constant relaxation time, on HSE06's bands with spin–orbit coupling, as our own script fitted them to its levels and r²SCAN's", "program": "The DFT code and BoltzTraP2 26.3.1"}, "notes": ["BoltzTraP2 interpolated the bands from 325 k-points that symmetry leaves distinct, and misses further points near the edges by about 1 meV.", "Each mass is that of one parabolic band with as many holes and the same conductivity or Seebeck coefficient.", "While one sign of carrier conducts, the coefficient depends on how the relaxation time changes with energy, and not on its length. The second set of values has scattering in proportion to the density of states, which in doped crystals missed measurements by more, nearly always falling short, and sometimes had the wrong sign.", "Doping only moves the Fermi level in the static crystal's bands, which is crude at 10²¹ per cm³. Phonon drag and polarons are left out, and whether the crystal can be so doped or so heated isn't calculated.", "The remaining notes are on the crystal's structure and ground state.", "The measured crystal that matches it was made under high pressure, and may be only metastable at normal pressure.", "In our tests on compounds of Rh, Ir, Pd, Pt or Au with oxygen or a halogen, the gap in r²SCAN was typically 30 to 50% narrower than HSE06's, which may itself be too wide."], "caution": "Some of these results are doubtful; see the notes after them.", "values": {"net_doping_per_cm3": [1e+18, 1e+19, 1e+20, 1e+21], "seebeck_coefficient_microvolt_per_K": {"300 K": [752, 554, 358, 173], "600 K": [819, 621, 422, 225], "900 K": [845, 647, 448, 249]}, "seebeck_coefficient_with_scattering_by_density_of_states_microvolt_per_K": {"300 K": [689, 492, 298, 136], "600 K": [793, 595, 397, 208], "900 K": [830, 632, 433, 236]}, "seebeck_coefficient_by_axis_microvolt_per_K": {"a": {"300 K": [720, 522, 325, 136], "600 K": [795, 597, 399, 206], "900 K": [871, 673, 475, 285]}, "b": {"300 K": [776, 578, 383, 195], "600 K": [828, 630, 432, 231], "900 K": [854, 655, 457, 257]}, "c": {"300 K": [758, 560, 363, 179], "600 K": [822, 624, 425, 227], "900 K": [842, 643, 445, 244]}}, "conductivity_over_relaxation_time_1e18_per_ohm_m_s": {"300 K": [0.0093, 0.093, 0.93, 8.8], "600 K": [0.008, 0.08, 0.8, 7.7], "900 K": [0.0068, 0.068, 0.68, 6.6]}, "conductivity_over_relaxation_time_by_axis_1e18_per_ohm_m_s": {"a": {"300 K": [0.0043, 0.043, 0.42, 3.5], "600 K": [0.0028, 0.028, 0.28, 2.5], "900 K": [0.0024, 0.024, 0.24, 2.3]}, "b": {"300 K": [0.00065, 0.0065, 0.065, 0.69], "600 K": [0.00064, 0.0064, 0.064, 0.63], "900 K": [0.00057, 0.0057, 0.057, 0.55]}, "c": {"300 K": [0.023, 0.23, 2.3, 22], "600 K": [0.021, 0.21, 2.1, 20], "900 K": [0.018, 0.18, 1.8, 17]}}, "fermi_level_below_the_valence_band_top_eV": {"300 K": [-0.16, -0.1, -0.04, 0.03], "600 K": [-0.38, -0.26, -0.14, -0.01], "900 K": [-0.61, -0.43, -0.25, -0.07]}, "conductivity_mass_in_electron_masses": {"300 K": [3.0, 3.0, 3.0, 3.2], "600 K": [3.5, 3.5, 3.5, 3.6], "900 K": [4.1, 4.1, 4.1, 4.3]}, "seebeck_mass_in_electron_masses": {"300 K": [7.4, 7.4, 7.5, 7.6], "600 K": [6.2, 6.2, 6.2, 5.9], "900 K": [5.1, 5.1, 5.1, 4.8]}, "highest_power_factor_over_relaxation_time_1e10_W_per_m_K2_s": {"300 K": 26, "600 K": 39, "900 K": 41}, "doping_at_that_power_factor_per_cm3": {"300 K": 1e+21, "600 K": 1e+21, "900 K": 1e+21}, "seebeck_coefficient_at_that_power_factor_microvolt_per_K": {"300 K": 173, "600 K": 225, "900 K": 249}, "gap_of_these_bands_eV": 3.14}, "structure": {"cell": {"a": 3.142, "b": 9.892, "c": 7.35}, "sites": [["Ca", "4c", 0, 0.2496, 0.25], ["Pt", "4a", 0, 0, 0], ["O", "4c", 0, 0.9168, 0.25], ["O", "8f", 0, 0.372, 0.5473]], "relaxed_in": "r²SCAN", "starting_structure": "a measured one from the Crystallography Open Database"}, "ground_state": {"method": "r²SCAN", "program": "dft", "energy_above_hull_meV_per_atom": 0, "magnetic_order": "none"}, "notes_on_the_results": {"notes": ["The bands are r²SCAN's, corrected by a fit to HSE06's own levels at 61 k-points. Near the edges the fit misses a point that is left out of it by about 7 meV, on average.", "The bands have a gap of 3.14 eV, against a gap of 1.71 eV in r²SCAN with spin–orbit coupling.", "Within 0.3 eV of their top, the valence bands have maxima at a point near k = (0, 0.45, 0) (2 valleys), at a point near k = (0.43, 1, 0) (2 valleys, 0.04 eV lower) and at a point near k = (0.45, 0, 0) (2 valleys, 0.25 eV lower). Here k is in the reciprocal axes of the conventional cell. Near the conduction band's bottom the fit misses one of HSE06's own levels by 29 meV. Valleys with a barrier of under 15 meV between them count as one.", "The values without an axis are for grains of all orientations side by side. It can conduct under 5% as well along b as it does at best, so the coefficient there is of little use.", "The highest power factor is sought among the dopings of 10¹⁷ to 10²¹ per cm³ that give the coefficient the carriers' own sign, and leave the Fermi level within 0.5 eV of the gap. At 300, 600 and 900 K it is still rising at one of those limits."], "on_the_method": {"known_error": "In our only tests with gaps over 1 eV in r²SCAN, on three oxides and TiCoSb, whose gaps reach 2.2 eV, it fell short of all 14 measured coefficients, typically by a third."}}, "run_times": {"this_property": ["r²SCAN+SOC single point with band energies, 5 runs (10 atoms, 96 k-points): from 10 s (bands at 17 k-points) to 20 s (bands at 134 k-points) on 16 vCPUs (AMD EPYC), summing to 74 s.", "Gaussian-process model of a hybrid's correction to the bands, 4 runs: 1 to 2 s each on 4 vCPUs (Intel Xeon), summing to 5 s.", "HSE06+SOC single point with band energies, 3 runs (10 atoms, 48 k-points, light settings): from 59 s (bands at 13 k-points) to 72 s (bands at 18 k-points) on 16 vCPUs (AMD EPYC), summing to 3.3 min.", "BoltzTraP2, band interpolation and Boltzmann transport (10 atoms, 8 bands, 325 irreducible k-points): 5 s on 4 vCPUs (Intel Xeon).", "BoltzTraP2, band interpolation and search for valleys (10 atoms, 8 bands, 325 irreducible k-points): 2 s on 4 vCPUs (Intel Xeon).", "Together these used 73 vCPU-minutes."]}}